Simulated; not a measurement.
{"material": "amorphous SiO₂/largely crystalline HfO₂ with an oxide layer of 75% Nb and 25% Te", "family": "dipole layers between amorphous silica and largely crystalline hafnia", "design": {"dopant": "Te", "codopant": "Nb", "share": 75}, "added_cations_1e14_per_cm2": {"Nb": 5.44, "Te": 1.81}, "method": "Learned potentials made this structure. NEP89 quenched the two films, and PET-MAD relaxed them, and then, with every mass set to 25 u, melted the middle of the stack at 5000 K, held it at 3200 K for 4.5 ps, cooled it to 1400 K in 9 ps and then to 100 K, and relaxed it. r²SCAN at 500 eV (PAW, Γ point, dipole correction) then relaxed it for up to 12 steps, towards 0.12 eV/Å. Atoms tagged 0 stayed where the potentials put them, and those tagged 2 moved as one body. The undoped stacks' and crystalline oxides' values were calculated beforehand in the DFT code, with the same PAW files. A threshold shift is the vacuum step of a blank, which is the same stack with a layer of HfO₂, less this stack's.", "check_against_measurements": "This method missed its check: for six elements, differences between mean shifts were 0.32 V off, where 0.25 was allowed and predicting no change gives 0.44. That supports a large change's direction, and not its size. The other quantities are unchecked. No measured shift was compared for Nb. No measured shift was compared for Te.", "limits": "There is no silicon channel, gate metal or fixed charge, and the layer was put at the interface by hand. The potentials have no explicit long-range electrostatics. PET-MAD's energies favour large dipoles more than r²SCAN's do, so it probably exaggerates differences between layers. The slab's free faces can set its gap. The melt's height is fixed by an assumed volume for each oxide, which the added thickness mostly repeats.", "note": "This is one small glass. Its step scatters from glass to glass by 0.6 to 1.2 V, depending on the layer, so only the mean of many is a prediction. A state's shares are as the DFT code divides it among the atoms, and another division would give other shares.", "zero_of_the_shifts": "The blank only adds HfO₂ to HfO₂, which should shift nothing, yet its vacuum step lies 0.26 ± 0.05 V from that of the stack with no layer, for an unknown cause. So the zero of these shifts is unsure by about that much, and those from the blank were mostly more negative than the measured ones.", "threshold_shift_of_all_cells_V": {"mean": -0.487, "standard_error": 0.064, "cells": 126, "mean_from_the_stack_with_no_layer": -0.21}, "r2SCAN": {"vacuum_step_hafnia_less_silica_eV": -0.827, "slab_gap_eV": 3.334, "highest_filled_state_shares": {"Si": 0.0, "O": 0.78, "Hf": 0.02, "Te": 0.17, "Nb": 0.03}, "lowest_empty_state_shares": {"Si": 0.01, "O": 0.32, "Hf": 0.02, "Te": 0.02, "Nb": 0.63}, "threshold_shift_V": -1.09, "largest_force_left_eV_per_angstrom": 0.112, "dopants": {"Nb": {"effective_coordination_number": 4.53, "oxygen_bond_angstrom": 1.921, "share_of_its_oxygens_on_Si": 0.08, "share_of_its_oxygens_on_Hf": 0.56}, "Te": {"effective_coordination_number": 3.29, "oxygen_bond_angstrom": 1.909, "share_of_its_oxygens_on_Si": 0.0, "share_of_its_oxygens_on_Hf": 0.57}}, "Si_O_Si_bridges": 47, "oxygens_on_one_Si": 2, "O_O_bonds": 0}, "structure_from_the_learned_potentials": {"cell_angstrom": [10.5, 10.5, 30.0], "elements": "Si Si O O Si O Si O O O O O Si O O O Si O O O O Si O O Si O O O O O Si O O O O O O Si O O Si O O O Si O O O O O O Si O Si O O O Si O Si Si O Si Si Si Si Si O Si O Si O O O O Hf O Hf O O Hf O O Hf Hf Hf O Hf Hf O Hf O O O O O O O O Hf Hf O O O Hf Hf O Hf O O O O O Hf O O Hf Hf O O O Hf O O O O O Hf O O O Hf Hf O O O O Hf Hf Hf O O O O O O O Te Nb O O Nb O O Te O O O Nb O O O O O O O Nb O Nb O Nb", "tags": "111011001010100101001111001110011000111011100111001000000111101000000110222122221111121121111222212122212212221121122211112111211122212211212121111111111111111111111111111", "positions_angstrom": [[9.702, 7.525, 11.724], [9.988, 4.637, 11.365], [9.403, 7.624, 10.127], [8.092, 8.083, 7.827], [0.218, 2.917, 9.115], [8.361, 7.704, 12.626], [3.524, 4.917, 7.853], [3.116, 3.634, 6.908], [1.979, 9.42, 10.4], [4.098, 6.416, 5.361], [4.043, 3.184, 11.422], [0.769, 2.7, 5.932], [1.39, 9.749, 11.877], [2.774, 8.664, 6.331], [2.64, 6.227, 7.494], [7.603, 1.338, 9.811], [5.498, 5.743, 5.993], [0.242, 4.343, 9.93], [1.29, 6.825, 5.405], [4.812, 10.078, 5.925], [4.414, 8.392, 10.253], [4.435, 4.552, 10.636], [10.412, 6.076, 11.982], [3.92, 0.457, 10.896], [6.309, 0.128, 6.119], [5.06, 5.32, 7.5], [5.64, 7.966, 12.594], [6.135, 5.449, 15.656], [3.397, 4.617, 9.41], [6.863, 2.955, 7.562], [2.055, 2.389, 6.888], [5.165, 2.017, 9.324], [2.542, 9.583, 13.019], [10.346, 6.828, 7.746], [1.585, 2.335, 8.446], [8.13, 5.674, 8.84], [0.878, 0.772, 12.088], [7.432, 0.921, 11.386], [6.069, 1.655, 11.853], [6.619, 6.899, 5.937], [10.204, 1.818, 11.761], [10.206, 1.818, 10.148], [6.592, 6.837, 10.516], [3.594, 10.123, 8.36], [2.75, 7.057, 6.1], [8.354, 4.739, 11.209], [5.995, 4.397, 10.154], [7.231, 9.84, 11.694], [6.418, 1.572, 5.36], [9.166, 7.465, 5.505], [8.742, 1.327, 12.234], [3.431, 10.082, 6.754], [10.021, 4.987, 5.995], [7.791, 7.989, 6.22], [2.642, 0.963, 6.39], [6.151, 4.342, 5.386], [6.517, 0.387, 7.704], [5.187, 7.314, 11.187], [0.186, 8.718, 12.169], [3.509, 9.712, 9.926], [4.775, 1.822, 10.897], [9.66, 3.036, 7.915], [7.268, 5.39, 10.18], [9.029, 7.041, 8.666], [10.364, 6.546, 6.135], [6.956, 3.012, 5.929], [6.589, 1.735, 8.59], [8.534, 3.008, 5.533], [9.867, 3.431, 6.34], [10.394, 3.353, 12.288], [7.084, 8.686, 12.826], [7.341, 9.453, 5.667], [5.955, 7.337, 24.634], [8.348, 9.086, 22.627], [3.148, 0.336, 24.581], [5.312, 3.681, 19.126], [5.626, 2.087, 22.823], [9.764, 0.333, 23.112], [5.955, 0.338, 24.634], [3.098, 9.088, 22.624], [0.133, 7.395, 19.284], [8.724, 6.683, 15.926], [4.252, 3.871, 20.961], [2.874, 2.005, 20.548], [7.276, 2.201, 16.639], [7.099, 9.086, 24.211], [1.622, 7.423, 20.822], [8.079, 2.162, 20.514], [4.513, 7.337, 23.107], [4.224, 1.903, 19.076], [2.836, 9.036, 20.51], [8.578, 1.034, 15.668], [6.966, 0.437, 20.723], [5.626, 5.586, 22.822], [3.097, 2.088, 22.625], [0.706, 0.334, 24.637], [3.097, 5.59, 22.625], [3.337, 4.427, 18.739], [8.396, 3.838, 24.586], [7.974, 5.628, 20.485], [1.851, 5.584, 24.212], [5.955, 3.838, 24.636], [0.376, 9.086, 22.824], [1.461, 2.005, 19.041], [7.1, 5.586, 24.212], [1.85, 2.085, 24.212], [4.247, 7.372, 20.95], [7.1, 2.086, 24.212], [0.705, 3.835, 24.64], [3.146, 3.837, 24.58], [9.409, 9.103, 19.089], [4.06, 9.197, 18.652], [8.347, 2.088, 22.628], [5.395, 7.435, 19.214], [1.462, 9.067, 18.892], [3.147, 7.337, 24.583], [9.763, 7.334, 23.112], [4.514, 3.838, 23.108], [4.288, 0.188, 20.94], [9.482, 2.144, 19.078], [3.309, 6.796, 18.747], [2.708, 5.59, 20.526], [0.375, 5.585, 22.825], [8.812, 6.154, 18.707], [0.914, 5.503, 19.516], [8.135, 3.977, 16.958], [0.375, 2.085, 22.827], [5.552, 0.35, 19.246], [6.906, 3.852, 20.539], [1.737, 0.255, 20.769], [0.707, 7.335, 24.637], [1.852, 9.084, 24.211], [9.763, 3.834, 23.113], [9.466, 0.358, 20.985], [8.396, 7.337, 24.587], [8.396, 0.335, 24.585], [5.356, 3.293, 17.034], [8.038, 9.076, 20.561], [4.515, 0.338, 23.109], [0.208, 0.289, 19.328], [5.625, 9.088, 22.821], [9.463, 3.947, 20.848], [8.347, 5.589, 22.627], [6.86, 7.275, 20.722], [6.166, 0.235, 17.014], [3.032, 4.309, 16.009], [1.667, 9.386, 16.127], [5.052, 3.932, 15.221], [0.377, 3.572, 19.293], [6.769, 2.052, 18.773], [6.178, 7.73, 17.036], [7.656, 5.803, 16.94], [0.736, 4.142, 17.51], [3.231, 6.856, 16.262], [9.979, 10.276, 15.766], [1.085, 7.038, 17.429], [4.084, 9.311, 15.689], [6.496, 2.661, 14.897], [2.327, 5.289, 17.344], [0.033, 0.502, 17.353], [1.684, 3.687, 20.825], [6.154, 5.598, 18.767], [9.399, 7.298, 20.996], [0.765, 0.735, 14.707], [4.315, 5.954, 11.454], [3.551, 1.414, 14.747], [2.573, 10.486, 14.701], [6.951, 9.208, 14.377], [5.915, 9.209, 15.986], [6.563, 9.085, 19.149], [2.675, 8.262, 17.276]]}, "structure_after_r2SCAN": {"cell_angstrom": [10.5, 10.5, 30.0], "elements": "Si Si O O Si O Si O O O O O Si O O O Si O O O O Si O O Si O O O O O Si O O O O O O Si O O Si O O O Si O O O O O O Si O Si O O O Si O Si Si O Si Si Si Si Si O Si O Si O O O O Hf O Hf O O Hf O O Hf Hf Hf O Hf Hf O Hf O O O O O O O O Hf Hf O O O Hf Hf O Hf O O O O O Hf O O Hf Hf O O O Hf O O O O O Hf O O O Hf Hf O O O O Hf Hf Hf O O O O O O O Te Nb O O Nb O O Te O O O Nb O O O O O O O Nb O Nb O Nb", "tags": "111011001010100101001111001110011000111011100111001000000111101000000110222122221111121121111222212122212212221121122211112111211122212211212121111111111111111111111111111", "positions_angstrom": [[9.757, 7.494, 11.713], [10.004, 4.619, 11.366], [9.442, 7.614, 10.119], [8.092, 8.083, 7.827], [0.216, 2.896, 9.119], [8.397, 7.643, 12.586], [3.524, 4.917, 7.853], [3.116, 3.634, 6.908], [1.976, 9.445, 10.418], [4.098, 6.416, 5.361], [4.059, 3.195, 11.422], [0.769, 2.7, 5.932], [1.421, 9.733, 11.922], [2.774, 8.664, 6.331], [2.64, 6.227, 7.494], [7.606, 1.34, 9.809], [5.498, 5.743, 5.993], [0.241, 4.321, 9.926], [1.29, 6.825, 5.405], [4.812, 10.078, 5.925], [4.422, 8.413, 10.266], [4.444, 4.569, 10.643], [10.464, 6.048, 11.968], [3.911, 0.478, 10.886], [6.309, 0.128, 6.119], [5.06, 5.32, 7.5], [5.684, 7.977, 12.594], [6.412, 5.221, 15.691], [3.409, 4.629, 9.412], [6.863, 2.955, 7.562], [2.055, 2.389, 6.888], [5.172, 2.027, 9.323], [2.614, 9.542, 13.015], [10.346, 6.828, 7.746], [1.585, 2.335, 8.446], [8.13, 5.674, 8.84], [0.842, 0.728, 12.168], [7.44, 0.913, 11.384], [6.068, 1.629, 11.851], [6.619, 6.899, 5.937], [10.212, 1.8, 11.774], [10.246, 1.782, 10.158], [6.598, 6.848, 10.503], [3.594, 10.123, 8.36], [2.75, 7.057, 6.1], [8.37, 4.746, 11.208], [6.004, 4.406, 10.165], [7.287, 9.826, 11.69], [6.418, 1.572, 5.36], [9.166, 7.465, 5.505], [8.732, 1.356, 12.232], [3.431, 10.082, 6.754], [10.021, 4.987, 5.995], [7.791, 7.989, 6.22], [2.642, 0.963, 6.39], [6.151, 4.342, 5.386], [6.517, 0.387, 7.704], [5.202, 7.331, 11.19], [0.235, 8.674, 12.196], [3.503, 9.723, 9.932], [4.779, 1.83, 10.894], [9.66, 3.036, 7.915], [7.277, 5.398, 10.187], [9.029, 7.041, 8.666], [10.364, 6.546, 6.135], [6.956, 3.012, 5.929], [6.589, 1.735, 8.59], [8.534, 3.008, 5.533], [9.867, 3.431, 6.34], [10.413, 3.337, 12.285], [7.153, 8.655, 12.808], [7.341, 9.453, 5.667], [6.213, 7.111, 24.691], [8.605, 8.86, 22.684], [3.405, 0.11, 24.638], [5.571, 3.467, 19.166], [5.884, 1.861, 22.88], [10.022, 0.107, 23.169], [6.212, 0.111, 24.691], [3.356, 8.862, 22.682], [0.395, 7.171, 19.344], [8.926, 6.555, 16.011], [4.516, 3.649, 21.008], [3.143, 1.78, 20.596], [7.578, 2.014, 16.694], [7.357, 8.86, 24.268], [1.889, 7.214, 20.871], [8.344, 1.948, 20.564], [4.771, 7.111, 23.164], [4.507, 1.683, 19.132], [3.1, 8.827, 20.571], [8.912, 0.91, 15.692], [7.23, 0.225, 20.772], [5.884, 5.36, 22.879], [3.355, 1.862, 22.682], [0.963, 0.107, 24.694], [3.355, 5.364, 22.682], [3.594, 4.198, 18.803], [8.653, 3.612, 24.643], [8.25, 5.406, 20.551], [2.108, 5.358, 24.269], [6.212, 3.612, 24.693], [0.633, 8.859, 22.881], [1.741, 1.763, 19.084], [7.358, 5.36, 24.269], [2.108, 1.858, 24.269], [4.503, 7.147, 20.995], [7.357, 1.86, 24.27], [0.963, 3.609, 24.697], [3.404, 3.61, 24.637], [9.67, 8.873, 19.167], [4.317, 8.976, 18.689], [8.605, 1.862, 22.685], [5.66, 7.208, 19.265], [1.73, 8.854, 18.947], [3.405, 7.111, 24.64], [10.021, 7.108, 23.169], [4.772, 3.612, 23.165], [4.554, -0.038, 20.986], [9.755, 1.921, 19.132], [3.579, 6.559, 18.78], [2.967, 5.371, 20.587], [0.633, 5.358, 22.882], [9.065, 5.948, 18.765], [1.167, 5.286, 19.612], [8.429, 3.782, 17.001], [0.632, 1.859, 22.884], [5.835, 0.136, 19.298], [7.169, 3.642, 20.584], [1.992, 0.034, 20.843], [0.965, 7.108, 24.694], [2.11, 8.857, 24.268], [10.021, 3.608, 23.17], [9.723, 0.137, 21.041], [8.654, 7.111, 24.644], [8.654, 0.109, 24.642], [5.629, 3.068, 17.063], [8.294, 8.846, 20.621], [4.772, 0.112, 23.166], [0.472, 0.07, 19.4], [5.883, 8.861, 22.878], [9.732, 3.726, 20.894], [8.605, 5.363, 22.684], [7.112, 7.035, 20.771], [6.473, 0.026, 17.059], [3.336, 4.138, 16.085], [1.938, 9.204, 16.169], [5.349, 3.706, 15.256], [0.655, 3.345, 19.346], [7.049, 1.843, 18.818], [6.429, 7.533, 17.066], [7.901, 5.598, 16.998], [1.014, 3.936, 17.596], [3.492, 6.686, 16.31], [10.278, 10.133, 15.774], [1.348, 6.819, 17.49], [4.348, 9.143, 15.724], [6.807, 2.479, 14.95], [2.619, 5.103, 17.401], [0.251, 0.231, 17.423], [1.945, 3.449, 20.876], [6.404, 5.382, 18.77], [9.658, 7.067, 21.054], [1.112, 0.665, 14.856], [4.329, 5.973, 11.457], [3.881, 1.238, 14.759], [2.874, 10.331, 14.748], [7.119, 9.125, 14.376], [6.172, 9.02, 16.033], [6.824, 8.859, 19.208], [2.919, 8.078, 17.325]]}, "run_times": ["melt and quench of 2 cells with the learned potential PET-MAD, 64 runs (171 atoms): 3,088 to 7,959 s each on 4 vCPUs (AMD EPYC, Intel Xeon).", "r²SCAN relaxation, 128 runs (171 atoms): 127 to 1,144 s each on 16 vCPUs (AMD EPYC, Intel Xeon).", "HSE06 single point, 4 runs (171 atoms): 452 to 833 s each on 16 vCPUs (AMD EPYC, Intel Xeon)."]}